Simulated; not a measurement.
{"formula": "Cs2SnVCl6", "space_group": "Fm-3m", "property": "magnetic ground state among collinear orders", "method": {"name": "r²SCAN+U+rVV10 (U = 1 eV on V)", "program": "dft", "known_error": "On oxides and halides with a U in our tests, it told rightly whether a magnet has a net moment or is an antiferromagnet in 158 of 184, missed measured ordered moments by 0.3 μB on average, and gave an order to 10 of 11 that really have none. Its competing phases and elements may have used any of our builds. Put on one zero, their energies agreed within 0.13 meV per atom in nine of ten, but about one magnetic run in fifty ended in another state."}, "notes": ["The moments are spins alone, and a site's is that within a sphere whose radius is about 0.4 of its atom's shortest bond.", "The values with spin–orbit coupling rest on a further run, with no atom moved and the spins started along c. All the others leave it out.", "In our tests on five chlorides and bromides, the gap in r²SCAN with a U was up to 1.5 eV too narrow."], "caution": "Some of these results are doubtful; see the notes after them.", "structure": {"cell": {"a": 10.536}, "sites": [["Cs", "8c", 0.25, 0.25, 0.25], ["Sn", "4a", 0, 0, 0], ["V", "4b", 0.5, 0.5, 0.5], ["Cl", "24e", 0.2632, 0, 0]], "relaxed_in": "r²SCAN+U+rVV10 (U = 1 eV on V)", "starting_structure": "a calculated one from the Alexandria database"}, "values": {"magnetic_order": "antiferromagnetic", "kind_of_order_is_decided_in_this_method": true, "net_moment_μB_per_formula_unit": 0.0, "site_moments_μB": {"V": [2.5, -2.5]}, "with_spin_orbit": {"sizes_of_spin_moments_μB": {"V": 2.5}}, "without_it_on_the_same_k_points": {"sizes_of_spin_moments_μB": {"V": 2.5}}, "list_of_orders": [{"order": "the ground state's order (spins opposed in half of the V–V pairs at 7.45 Å)", "energy_meV_per_magnetic_atom": -2.0}, {"order": "spins opposed in 2/3 of the V–V pairs at 7.45 Å", "energy_meV_per_magnetic_atom": -0.7}, {"order": "parallel spins", "energy_meV_per_magnetic_atom": 0}, {"order": "no moments", "energy_meV_per_magnetic_atom": 3376}]}, "ground_state": {"method": "r²SCAN+U+rVV10", "program": "dft", "energy_above_hull_meV_per_atom": 33}, "notes_on_the_results": {"notes": ["By their coarse meshes of k-points, the list's energies can be several meV off.", "Spins are opposed in half of the V–V pairs at 7.45 Å and in all at 10.54 Å. The spins form alternating (111) layers, 6.1 Å apart. With its spins parallel, the net moment is 3.00 μB per formula unit, which counts the spin outside the spheres too. The spins lie 7.5 Å or more apart and hardly couple, so they would be paramagnetic at all but the lowest temperatures.", "This is the lowest state found from four collinear starts. The list's distances and energies, per V, are from rougher runs with fewer k-points, on the structure relaxed from parallel spins. With the full k-points, and relaxed only where that promised a gain, this state lies 2.0 meV per V below parallel spins. Relaxing this order promised next to no gain, so its structure is the one to which the parallel start relaxed. In the list, the state at +3376 is a metal."]}}